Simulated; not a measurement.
{"material": "amorphous Mg₀.₇Si₀.₃O₁.₃ on Si", "family": "amorphous insulators on silicon, germanium and other cubic channels", "design": {"channel": "Si", "host": "Mg", "guest": "Si", "share": 0.3, "nitrogen": 0}, "what": "one periodic stack of amorphous Mg₀.₇Si₀.₃O₁.₃ and Si(001), with two interfaces", "formula": "Mg42O94Si106", "method": "A stack is periodic, with two abrupt interfaces on Si(001), and has no native oxide, interlayer, hydrogen or fixed charge. The insulator has just enough extra anions to take the electrons of the faces' cut bonds. The insulator was melted and quenched between the faces by the learned potential PET-MAD, with every mass set to 25 u, under restraints that keep the channel whole, its back bonds free of anions, the anions apart and the film unpolarised. Then r²SCAN relaxed it for up to about eight steps at one k-point, with the channel's inner planes held, and lined up the two sides by the potentials at their atoms. The insulator's edges are medians over 6 cells of the glass alone, which PET-MAD quenched and r²SCAN relaxed. They are from PBE0 with 1/ε∞ of exact exchange, in one snapshot of PET-MAD's zero-point and 300 K vibrations. The channel's edges are HSE06's at r²SCAN's lattice, with the valence edge raised as spin–orbit coupling raises r²SCAN's. The code is our DFT code, but for the channel's lattice and spin–orbit shift and the glass's ε∞, which are VASP's.", "check_against_measurements": {"summary": "This method failed its check, against internal photoemission from one group on 12 channels and photoemission from seven groups on silicon. Between channels, a change in the insulator's conduction edge over the channel's valence edge was 0.68 eV off (root mean square), where 0.5 was allowed and predicting no change gives 0.70. A change of insulator was 0.69 eV off for electrons, against 0.64, and 0.87 for holes, against 0.92. Without silica, both were about twice as far off as predicting no change. Against internal photoemission, the conduction edges of insulators other than silica lay 0.5 eV too low on silicon, on average, and 0.5 eV too high on germanium. Barriers for holes were 0.7 eV too high on average, and Al₂O₃'s and HfO₂'s on silicon 0.9 to 2.3 eV too high. Nine of the alloy channels weren't compared, SiGe among them. The channel's gap, which the barrier for electrons subtracts, is unchecked, as are the density, the permittivity and the bonds.", "properties": {}}, "caveats": ["The potential feels no long-range field, and it sets where the ions near the interface end up, and so the interface's dipole. Melting eight pairs again in r²SCAN moved their mean barriers by up to 0.7 eV, and the standard errors leave that out.", "A stack has a gap if r²SCAN gives it over 0.3 eV at its one k-point. The others are averaged in, and the mean is unsound if they are the majority.", "By our own rule, a cell is partly crystallised if its cations' strongest Bragg peak is over half a perfect crystal's. Glassy ones have 0.15 to 0.4 of it, and some lie between.", "The hybrid's gaps of these glasses can miss those of real films by about 2 eV either way. Silica's is 9.9 eV against a measured 8.9 (Afanas'ev and Stesmans, 2000)."], "against_photoemission": "This very pair wasn't compared. In the check's MgO on Si, the insulator's conduction edge over the channel's valence edge is 0.80 eV below one group's measured value, and the barrier for holes is 0.31 eV above what follows from that group's gap of the insulator. This design may miss by another amount.", "this_stack": {"electron_barrier_ev": 1.801, "hole_barrier_ev": 4.107, "r2scan_gap_at_one_k_point_ev": 1.251}, "mean_of_all_stacks": {"electron_barrier_ev": 1.453, "hole_barrier_ev": 4.456, "percent_with_a_gap": 90.0}, "partly_crystallised": false, "strongest_bragg_peak_of_the_cations": 0.233, "mean_atom_of_the_channel_faces": {"bonds_to_insulator_anions": 2.0, "bonds_to_insulator_cations": 0.188, "bonds_along_the_face": 0.0, "share_with_under_four_bonds": 0.0}, "largest_force_left_ev_angstrom": 0.048, "quench_ps": 14.1, "structure_from_learned_potential": {"lattice_angstrom": [[10.88, 0.0, 0.0], [0.0, 10.88, 0.0], [0.0, 0.0, 31.155]], "sites_fractional": [["Si", 0.9665, 0.9759, 0.4381], ["Si", 0.2536, 0.2773, 0.4428], ["Si", 0.9779, 0.473, 0.4335], ["Si", 0.2507, 0.7714, 0.4367], ["Si", 0.465, 0.9789, 0.443], ["Si", 0.7604, 0.2716, 0.4332], ["Si", 0.4768, 0.4684, 0.4356], ["Si", 0.7685, 0.7475, 0.4372], ["Si", 0.1253, 0.3725, 0.3919], ["Si", 0.3639, 0.1261, 0.3992], ["Si", 0.1172, 0.881, 0.3932], ["Si", 0.369, 0.6244, 0.3965], ["Si", 0.6164, 0.3704, 0.3895], ["Si", 0.867, 0.1207, 0.3937], ["Si", 0.6166, 0.8697, 0.3995], ["Si", 0.8735, 0.6178, 0.3909], ["Si", 0.9981, 0.2447, 0.3499], ["Si", 0.248, 0.003, 0.3508], ["Si", 0.9989, 0.7488, 0.3493], ["Si", 0.2487, 0.5017, 0.3497], ["Si", 0.4921, 0.2401, 0.3499], ["Si", 0.7412, 0.994, 0.3513], ["Si", 0.498, 0.747, 0.3518], ["Si", 0.745, 0.4971, 0.348], ["Si", 0.125, 0.125, 0.3056], ["Si", 0.375, 0.375, 0.3056], ["Si", 0.125, 0.625, 0.3056], ["Si", 0.375, 0.875, 0.3056], ["Si", 0.625, 0.125, 0.3056], ["Si", 0.875, 0.375, 0.3056], ["Si", 0.625, 0.625, 0.3056], ["Si", 0.875, 0.875, 0.3056], ["Si", 0.0, 0.0, 0.2619], ["Si", 0.25, 0.25, 0.2619], ["Si", 0.0, 0.5, 0.2619], ["Si", 0.25, 0.75, 0.2619], ["Si", 0.5, 0.0, 0.2619], ["Si", 0.75, 0.25, 0.2619], ["Si", 0.5, 0.5, 0.2619], ["Si", 0.75, 0.75, 0.2619], ["Si", 0.125, 0.375, 0.2183], ["Si", 0.375, 0.125, 0.2183], ["Si", 0.125, 0.875, 0.2183], ["Si", 0.375, 0.625, 0.2183], ["Si", 0.625, 0.375, 0.2183], ["Si", 0.875, 0.125, 0.2183], ["Si", 0.625, 0.875, 0.2183], ["Si", 0.875, 0.625, 0.2183], ["Si", 0.0, 0.25, 0.1746], ["Si", 0.25, 0.0, 0.1746], ["Si", 0.0, 0.75, 0.1746], ["Si", 0.25, 0.5, 0.1746], ["Si", 0.5, 0.25, 0.1746], ["Si", 0.75, 0.0, 0.1746], ["Si", 0.5, 0.75, 0.1746], ["Si", 0.75, 0.5, 0.1746], ["Si", 0.125, 0.125, 0.131], ["Si", 0.375, 0.375, 0.131], ["Si", 0.125, 0.625, 0.131], ["Si", 0.375, 0.875, 0.131], ["Si", 0.625, 0.125, 0.131], ["Si", 0.875, 0.375, 0.131], ["Si", 0.625, 0.625, 0.131], ["Si", 0.875, 0.875, 0.131], ["Si", 0.0027, 0.998, 0.0875], ["Si", 0.2492, 0.2533, 0.0856], ["Si", 0.0025, 0.4969, 0.0838], ["Si", 0.2523, 0.7517, 0.0883], ["Si", 0.5023, 0.9993, 0.0896], ["Si", 0.7526, 0.2475, 0.0884], ["Si", 0.5017, 0.5017, 0.086], ["Si", 0.7523, 0.7457, 0.0846], ["Si", 0.1295, 0.3705, 0.0366], ["Si", 0.3874, 0.1303, 0.0465], ["Si", 0.1339, 0.8801, 0.0443], ["Si", 0.3819, 0.6372, 0.0435], ["Si", 0.6339, 0.3756, 0.0445], ["Si", 0.8786, 0.1224, 0.0449], ["Si", 0.6197, 0.8752, 0.0448], ["Si", 0.8805, 0.625, 0.0375], ["Si", 0.9809, 0.2481, 0.9945], ["Si", 0.2789, 0.9976, 0.0036], ["Si", 0.0331, 0.7399, 0.9984], ["Si", 0.2429, 0.5325, 0.0008], ["Si", 0.5322, 0.2295, 0.0025], ["Si", 0.7357, 0.011, 0.0041], ["Si", 0.4807, 0.7826, 0.9959], ["Si", 0.7795, 0.4639, 0.9978], ["Mg", 0.8864, 0.3515, 0.5867], ["Si", 0.3829, 0.5656, 0.5779], ["Mg", 0.6631, 0.8532, 0.9214], ["O", 0.945, 0.5459, 0.6811], ["Si", 0.9462, 0.777, 0.5911], ["Si", 0.3103, 0.7513, 0.8532], ["O", 0.4114, 0.6266, 0.7007], ["O", 0.3245, 0.6014, 0.8467], ["O", 0.5078, 0.0266, 0.491], ["O", 0.7938, 0.2189, 0.714], ["O", 0.1429, 0.1288, 0.5976], ["Mg", 0.8214, 0.6548, 0.8374], ["Mg", 0.7789, 0.5923, 0.6602], ["O", 0.9786, 0.3318, 0.8588], ["Mg", 0.4375, 0.4047, 0.9237], ["Mg", 0.8404, 0.1974, 0.8495], ["O", 0.3134, 0.9389, 0.618], ["O", 0.7618, 0.4457, 0.5468], ["O", 0.7279, 0.2361, 0.7979], ["O", 0.1017, 0.9724, 0.892], ["Mg", 0.0667, 0.5113, 0.6289], ["O", 0.2227, 0.3836, 0.8059], ["O", 0.8257, 0.5104, 0.8799], ["Mg", 0.5713, 0.9071, 0.7032], ["O", 0.4274, 0.2835, 0.8297], ["Mg", 0.2337, 0.5447, 0.9054], ["O", 0.9776, 0.0877, 0.657], ["O", 0.8781, 0.8514, 0.447], ["O", 0.2389, 0.0658, 0.9596], ["O", 0.0187, 0.5095, 0.4827], ["O", 0.7093, 0.4824, 0.9519], ["O", 0.7527, 0.6895, 0.486], ["Si", 0.0817, 0.1833, 0.6436], ["Si", 0.4393, 0.2981, 0.6001], ["O", 0.5234, 0.5659, 0.5618], ["Mg", 0.0887, 0.0001, 0.7053], ["Si", 0.8419, 0.2409, 0.7632], ["Mg", 0.9461, 0.9869, 0.93], ["O", 0.9894, 0.5473, 0.8169], ["Mg", 0.2582, 0.8095, 0.7513], ["O", 0.711, 0.5478, 0.7184], ["O", 0.6611, 0.0039, 0.6596], ["O", 0.4116, 0.0445, 0.6896], ["Mg", 0.5879, 0.6464, 0.5111], ["O", 0.8376, 0.0222, 0.875], ["Mg", 0.0451, 0.6938, 0.6961], ["Mg", 0.3871, 0.3554, 0.7696], ["Mg", 0.2623, 0.9241, 0.9217], ["O", 0.9174, 0.7233, 0.7471], ["Mg", 0.3182, 0.8234, 0.521], ["O", 0.5579, 0.784, 0.6578], ["O", 0.724, 0.2851, 0.8952], ["O", 0.2248, 0.809, 0.8163], ["Si", 0.8319, 0.8944, 0.848], ["Si", 0.5805, 0.9392, 0.5272], ["O", 0.5737, 0.482, 0.8856], ["O", 0.9278, 0.7867, 0.8616], ["Si", 0.2806, 0.5494, 0.7079], ["O", 0.6392, 0.1238, 0.9882], ["Mg", 0.8986, 0.3639, 0.6848], ["Si", 0.3711, 0.0329, 0.7398], ["Mg", 0.1449, 0.1468, 0.9113], ["Mg", 0.0542, 0.3395, 0.5203], ["O", 0.3667, 0.8828, 0.982], ["Mg", 0.8752, 0.8558, 0.5136], ["O", 0.1912, 0.5802, 0.6682], ["Mg", 0.6263, 0.153, 0.9238], ["Si", 0.7083, 0.4331, 0.9022], ["O", 0.2463, 0.7527, 0.9005], ["O", 0.22, 0.6204, 0.7496], ["O", 0.2841, 0.6336, 0.5481], ["O", 0.3768, 0.1582, 0.5933], ["Mg", 0.8747, 0.5586, 0.5224], ["O", 0.9705, 0.0164, 0.4889], ["O", 0.2305, 0.0095, 0.7583], ["O", 0.9553, 0.7087, 0.5427], ["Mg", 0.5555, 0.1836, 0.7992], ["O", 0.135, 0.6317, 0.9849], ["Mg", 0.5734, 0.8313, 0.791], ["O", 0.1894, 0.7371, 0.4822], ["Si", 0.2693, 0.0474, 0.5867], ["O", 0.7694, 0.4017, 0.6392], ["O", 0.9442, 0.1618, 0.7905], ["Si", 0.4887, 0.6546, 0.657], ["Mg", 0.616, 0.3954, 0.6853], ["Mg", 0.4888, 0.0328, 0.6313], ["O", 0.4373, 0.8983, 0.7512], ["O", 0.5605, 0.994, 0.9037], ["O", 0.7072, 0.23, 0.4799], ["O", 0.3548, 0.8756, 0.4538], ["O", 0.0269, 0.4725, 0.5657], ["O", 0.5391, 0.6456, 0.7842], ["Mg", 0.0464, 0.0558, 0.547], ["O", 0.1636, 0.8333, 0.6973], ["Mg", 0.5121, 0.5992, 0.8438], ["Mg", 0.646, 0.4593, 0.5943], ["O", 0.349, 0.4202, 0.5919], ["Si", 0.6302, 0.5404, 0.763], ["Mg", 0.1902, 0.0007, 0.8311], ["O", 0.3224, 0.5043, 0.9577], ["Mg", 0.3482, 0.2352, 0.6901], ["O", 0.0627, 0.5592, 0.8936], ["O", 0.8845, 0.3619, 0.9852], ["O", 0.695, 0.844, 0.7434], ["Mg", 0.0612, 0.2905, 0.8025], ["Mg", 0.8161, 0.065, 0.6815], ["O", 0.9995, 0.8136, 0.9548], ["Mg", 0.8163, 0.1197, 0.512], ["O", 0.814, 0.7409, 0.6153], ["O", 0.9262, 0.3673, 0.7537], ["O", 0.9097, 0.9483, 0.7176], ["O", 0.3398, 0.992, 0.8694], ["O", 0.4578, 0.8, 0.8527], ["O", 0.3709, 0.3708, 0.4519], ["O", 0.2839, 0.3677, 0.8913], ["O", 0.0601, 0.7294, 0.6203], ["O", 0.5851, 0.5465, 0.6466], ["O", 0.8696, 0.3715, 0.4448], ["Mg", 0.8821, 0.5446, 0.7544], ["Mg", 0.0613, 0.7618, 0.8988], ["O", 0.4164, 0.1728, 0.7544], ["O", 0.7404, 0.5434, 0.7984], ["Mg", 0.6812, 0.8689, 0.6184], ["O", 0.7045, 0.8099, 0.8558], ["O", 0.3092, 0.4052, 0.7159], ["O", 0.4801, 0.2941, 0.6509], ["O", 0.2331, 0.9857, 0.5413], ["O", 0.7793, 0.9545, 0.9582], ["O", 0.1845, 0.1692, 0.6806], ["O", 0.7261, 0.9574, 0.5161], ["O", 0.024, 0.3214, 0.6382], ["O", 0.9423, 0.9182, 0.5733], ["O", 0.5477, 0.0085, 0.819], ["O", 0.3794, 0.6604, 0.6204], ["O", 0.5125, 0.8064, 0.5193], ["O", 0.569, 0.9661, 0.5782], ["O", 0.8514, 0.9163, 0.7977], ["O", 0.5527, 0.4135, 0.7532], ["Mg", 0.23, 0.7834, 0.6402], ["Mg", 0.1738, 0.5621, 0.8052], ["Si", 0.4815, 0.9601, 0.8617], ["O", 0.5588, 0.4983, 0.4776], ["Si", 0.9706, 0.4785, 0.8639], ["Si", 0.8441, 0.8541, 0.7499], ["O", 0.5567, 0.3106, 0.5697], ["O", 0.9375, 0.2143, 0.5454], ["O", 0.5007, 0.2658, 0.9529], ["O", 0.5542, 0.748, 0.9534], ["Mg", 0.1167, 0.6161, 0.5254], ["O", 0.1906, 0.1835, 0.847], ["Mg", 0.6291, 0.362, 0.5145], ["O", 0.176, 0.255, 0.4855], ["O", 0.0029, 0.1672, 0.9509], ["Si", 0.2866, 0.2995, 0.8454]]}, "structure_after_r2scan": {"lattice_angstrom": [[10.88, 0.0, 0.0], [0.0, 10.88, 0.0], [0.0, 0.0, 31.155]], "sites_fractional": [["Si", 0.9648, 0.9756, 0.4367], ["Si", 0.2522, 0.2775, 0.4417], ["Si", 0.9751, 0.4732, 0.4322], ["Si", 0.2487, 0.7724, 0.4355], ["Si", 0.4637, 0.9782, 0.4423], ["Si", 0.758, 0.2716, 0.4319], ["Si", 0.4741, 0.469, 0.4341], ["Si", 0.7668, 0.748, 0.4361], ["Si", 0.1239, 0.3731, 0.3915], ["Si", 0.3636, 0.1263, 0.3992], ["Si", 0.1165, 0.8821, 0.3922], ["Si", 0.367, 0.6252, 0.3961], ["Si", 0.6144, 0.3714, 0.3887], ["Si", 0.8654, 0.1211, 0.393], ["Si", 0.615, 0.8698, 0.3993], ["Si", 0.8716, 0.6182, 0.3902], ["Si", 0.9975, 0.2448, 0.3495], ["Si", 0.2488, 0.0031, 0.3502], ["Si", 0.9983, 0.7487, 0.3488], ["Si", 0.2482, 0.501, 0.3492], ["Si", 0.4912, 0.2396, 0.3494], ["Si", 0.7407, 0.9929, 0.3508], ["Si", 0.497, 0.7466, 0.3513], ["Si", 0.7445, 0.4963, 0.3475], ["Si", 0.125, 0.125, 0.3056], ["Si", 0.375, 0.375, 0.3056], ["Si", 0.125, 0.625, 0.3056], ["Si", 0.375, 0.875, 0.3056], ["Si", 0.625, 0.125, 0.3056], ["Si", 0.875, 0.375, 0.3056], ["Si", 0.625, 0.625, 0.3056], ["Si", 0.875, 0.875, 0.3056], ["Si", 0.0, 0.0, 0.2619], ["Si", 0.25, 0.25, 0.2619], ["Si", 0.0, 0.5, 0.2619], ["Si", 0.25, 0.75, 0.2619], ["Si", 0.5, 0.0, 0.2619], ["Si", 0.75, 0.25, 0.2619], ["Si", 0.5, 0.5, 0.2619], ["Si", 0.75, 0.75, 0.2619], ["Si", 0.125, 0.375, 0.2183], ["Si", 0.375, 0.125, 0.2183], ["Si", 0.125, 0.875, 0.2183], ["Si", 0.375, 0.625, 0.2183], ["Si", 0.625, 0.375, 0.2183], ["Si", 0.875, 0.125, 0.2183], ["Si", 0.625, 0.875, 0.2183], ["Si", 0.875, 0.625, 0.2183], ["Si", 0.0, 0.25, 0.1746], ["Si", 0.25, 0.0, 0.1746], ["Si", 0.0, 0.75, 0.1746], ["Si", 0.25, 0.5, 0.1746], ["Si", 0.5, 0.25, 0.1746], ["Si", 0.75, 0.0, 0.1746], ["Si", 0.5, 0.75, 0.1746], ["Si", 0.75, 0.5, 0.1746], ["Si", 0.125, 0.125, 0.131], ["Si", 0.375, 0.375, 0.131], ["Si", 0.125, 0.625, 0.131], ["Si", 0.375, 0.875, 0.131], ["Si", 0.625, 0.125, 0.131], ["Si", 0.875, 0.375, 0.131], ["Si", 0.625, 0.625, 0.131], ["Si", 0.875, 0.875, 0.131], ["Si", 0.0025, 0.9986, 0.0881], ["Si", 0.2496, 0.2526, 0.0853], ["Si", 0.0016, 0.4974, 0.0834], ["Si", 0.2553, 0.749, 0.0889], ["Si", 0.5024, 0.9993, 0.0893], ["Si", 0.7529, 0.2465, 0.0879], ["Si", 0.5024, 0.5004, 0.0863], ["Si", 0.7521, 0.7458, 0.0847], ["Si", 0.1285, 0.3705, 0.0364], ["Si", 0.3862, 0.1289, 0.0455], ["Si", 0.1384, 0.8824, 0.0469], ["Si", 0.3835, 0.6337, 0.0432], ["Si", 0.6327, 0.3749, 0.044], ["Si", 0.8795, 0.1211, 0.0442], ["Si", 0.62, 0.8743, 0.0445], ["Si", 0.8792, 0.6273, 0.0365], ["Si", 0.9791, 0.2502, 0.9944], ["Si", 0.2794, 0.9928, 0.0028], ["Si", 0.0398, 0.7457, 0.0017], ["Si", 0.2418, 0.5319, 0.0008], ["Si", 0.5325, 0.2273, 0.0019], ["Si", 0.736, 0.01, 0.0036], ["Si", 0.4807, 0.78, 0.9962], ["Si", 0.7769, 0.464, 0.997], ["Mg", 0.88, 0.3489, 0.5846], ["Si", 0.3787, 0.5668, 0.5763], ["Mg", 0.661, 0.8486, 0.9216], ["O", 0.9405, 0.5396, 0.6784], ["Si", 0.9433, 0.7775, 0.5898], ["Si", 0.2934, 0.7486, 0.8533], ["O", 0.4077, 0.6241, 0.6985], ["O", 0.3111, 0.5985, 0.8464], ["O", 0.5046, 0.0272, 0.4905], ["O", 0.7941, 0.2179, 0.7126], ["O", 0.1394, 0.1272, 0.5959], ["Mg", 0.8205, 0.6558, 0.8351], ["Mg", 0.7757, 0.5903, 0.6567], ["O", 0.9701, 0.3291, 0.8566], ["Mg", 0.4294, 0.3995, 0.9231], ["Mg", 0.8319, 0.1977, 0.8479], ["O", 0.3121, 0.94, 0.6155], ["O", 0.7574, 0.4458, 0.5451], ["O", 0.719, 0.2348, 0.796], ["O", 0.083, 0.9903, 0.8879], ["Mg", 0.0646, 0.4981, 0.6275], ["O", 0.217, 0.3848, 0.8041], ["O", 0.8128, 0.5069, 0.8773], ["Mg", 0.5827, 0.9007, 0.7045], ["O", 0.4236, 0.2883, 0.8283], ["Mg", 0.2223, 0.5351, 0.9042], ["O", 0.9741, 0.0759, 0.6543], ["O", 0.8781, 0.8501, 0.4457], ["O", 0.2267, 0.0565, 0.9597], ["O", 0.0156, 0.5095, 0.4816], ["O", 0.7051, 0.4801, 0.951], ["O", 0.7508, 0.6908, 0.4852], ["Si", 0.0745, 0.1762, 0.6418], ["Si", 0.4342, 0.2992, 0.5983], ["O", 0.5184, 0.5663, 0.5596], ["Mg", 0.0934, 0.998, 0.7049], ["Si", 0.8355, 0.2434, 0.7623], ["Mg", 0.9408, 0.9864, 0.9275], ["O", 0.9912, 0.5603, 0.8235], ["Mg", 0.2578, 0.8079, 0.7492], ["O", 0.7016, 0.5608, 0.715], ["O", 0.6634, 0.0, 0.6603], ["O", 0.4042, 0.0508, 0.6873], ["Mg", 0.5842, 0.6481, 0.5094], ["O", 0.8197, 0.0236, 0.8714], ["Mg", 0.0451, 0.6916, 0.69], ["Mg", 0.3893, 0.3558, 0.7677], ["Mg", 0.2183, 0.9148, 0.9214], ["O", 0.921, 0.722, 0.7389], ["Mg", 0.3149, 0.8234, 0.5199], ["O", 0.5543, 0.7857, 0.6572], ["O", 0.7135, 0.2834, 0.894], ["O", 0.2199, 0.8088, 0.814], ["Si", 0.8224, 0.8888, 0.85], ["Si", 0.5776, 0.9396, 0.5266], ["O", 0.5634, 0.4816, 0.8852], ["O", 0.8906, 0.7851, 0.88], ["Si", 0.2773, 0.5459, 0.7058], ["O", 0.6403, 0.123, 0.9873], ["Mg", 0.8911, 0.3588, 0.6824], ["Si", 0.3723, 0.0328, 0.7379], ["Mg", 0.1411, 0.1533, 0.9098], ["Mg", 0.0507, 0.3383, 0.5189], ["O", 0.3649, 0.8766, 0.9829], ["Mg", 0.8723, 0.8542, 0.5121], ["O", 0.1873, 0.5721, 0.6659], ["Mg", 0.6207, 0.1474, 0.9227], ["Si", 0.6978, 0.4313, 0.9013], ["O", 0.2159, 0.7449, 0.8982], ["O", 0.2182, 0.6179, 0.7474], ["O", 0.279, 0.6347, 0.5469], ["O", 0.3722, 0.1599, 0.5914], ["Mg", 0.8711, 0.5579, 0.5211], ["O", 0.9678, 0.0157, 0.4875], ["O", 0.2319, 0.0061, 0.7555], ["O", 0.9531, 0.7071, 0.542], ["Mg", 0.5478, 0.1776, 0.8009], ["O", 0.1357, 0.6345, 0.986], ["Mg", 0.574, 0.8361, 0.7933], ["O", 0.1859, 0.7378, 0.4808], ["Si", 0.267, 0.0487, 0.5845], ["O", 0.7624, 0.4011, 0.6374], ["O", 0.936, 0.1618, 0.7893], ["Si", 0.4848, 0.6563, 0.6552], ["Mg", 0.6053, 0.4014, 0.6834], ["Mg", 0.4851, 0.0266, 0.6313], ["O", 0.4441, 0.9008, 0.7487], ["O", 0.5514, 0.9864, 0.9055], ["O", 0.7043, 0.2298, 0.4787], ["O", 0.354, 0.8748, 0.4531], ["O", 0.0225, 0.4694, 0.5647], ["O", 0.5364, 0.6494, 0.7846], ["Mg", 0.0429, 0.0553, 0.5452], ["O", 0.1657, 0.8304, 0.6948], ["Mg", 0.5006, 0.6038, 0.8443], ["Mg", 0.6406, 0.4588, 0.5921], ["O", 0.3438, 0.4217, 0.59], ["Si", 0.6271, 0.5479, 0.761], ["Mg", 0.1794, 0.9985, 0.8311], ["O", 0.3147, 0.5014, 0.9562], ["Mg", 0.3416, 0.2341, 0.6878], ["O", 0.0446, 0.5366, 0.9026], ["O", 0.8822, 0.3628, 0.9846], ["O", 0.7058, 0.8561, 0.7484], ["Mg", 0.0581, 0.2844, 0.8019], ["Mg", 0.818, 0.0605, 0.6833], ["O", 0.0188, 0.8248, 0.9575], ["Mg", 0.8129, 0.1179, 0.5103], ["O", 0.8111, 0.74, 0.6139], ["O", 0.9177, 0.3715, 0.7536], ["O", 0.9177, 0.9589, 0.7238], ["O", 0.3223, 0.9826, 0.8733], ["O", 0.4421, 0.7937, 0.8564], ["O", 0.369, 0.3718, 0.4511], ["O", 0.2746, 0.3601, 0.8903], ["O", 0.0564, 0.7342, 0.6198], ["O", 0.5804, 0.549, 0.6434], ["O", 0.8675, 0.3711, 0.4439], ["Mg", 0.8736, 0.5484, 0.7459], ["Mg", 0.0329, 0.7208, 0.9071], ["O", 0.4175, 0.1711, 0.7539], ["O", 0.7446, 0.5506, 0.7935], ["Mg", 0.6805, 0.8703, 0.6173], ["O", 0.6892, 0.8131, 0.8481], ["O", 0.3068, 0.4022, 0.7145], ["O", 0.474, 0.2978, 0.649], ["O", 0.2302, 0.9864, 0.5393], ["O", 0.7784, 0.9525, 0.9574], ["O", 0.1761, 0.1691, 0.6793], ["O", 0.7228, 0.9556, 0.5148], ["O", 0.0139, 0.3127, 0.6361], ["O", 0.9379, 0.9178, 0.5715], ["O", 0.5256, 0.0062, 0.8221], ["O", 0.3761, 0.6631, 0.6185], ["O", 0.5089, 0.8072, 0.519], ["O", 0.568, 0.9674, 0.5776], ["O", 0.8866, 0.8697, 0.8035], ["O", 0.5508, 0.421, 0.7506], ["Mg", 0.2288, 0.7875, 0.6372], ["Mg", 0.1678, 0.5617, 0.8027], ["Si", 0.4644, 0.9532, 0.8652], ["O", 0.5573, 0.4997, 0.4759], ["Si", 0.96, 0.4734, 0.8657], ["Si", 0.8564, 0.8518, 0.7516], ["O", 0.5512, 0.3111, 0.5676], ["O", 0.9336, 0.2128, 0.5437], ["O", 0.4961, 0.2618, 0.9524], ["O", 0.554, 0.7424, 0.9537], ["Mg", 0.1133, 0.616, 0.5235], ["O", 0.1879, 0.1825, 0.8427], ["Mg", 0.6246, 0.3622, 0.5125], ["O", 0.1745, 0.2559, 0.4847], ["O", 0.0, 0.1734, 0.9501], ["Si", 0.2815, 0.2996, 0.8428]]}, "definitions": "The barrier for holes is the channel's valence edge less the insulator's, and that for electrons is the insulator's conduction edge less the channel's. By our own rule, the glass's valence edge passes over one filled level for every 20 anions, which in oxides usually puts it 0.2 to 0.7 eV under the highest, and with nitrogen can put it further. Its conduction edge passes over up to as many empty levels that are spread over fewer than ten atoms.", "run_times": ["r²SCAN and HSE06 on the channel's crystal in our DFT code (8 atoms): 26 s on 16 vCPUs (Intel Xeon).", "melt, quench and vibrations of the glass with PET-MAD, 6 runs (124 atoms): 2,793 to 3,827 s each on 4 vCPUs (AMD EPYC).", "r²SCAN relaxation of the glass in our DFT code, 6 runs (124 atoms): 147 to 289 s each on 16 vCPUs (AMD EPYC, Intel Xeon).", "levels of the glass in our DFT code, once with HSE06 and twice with dielectric-dependent PBE0, 6 runs (124 atoms): 283 to 440 s each on 16 vCPUs (AMD EPYC, Intel Xeon).", "melt and quench of the insulator on the channel with PET-MAD, 10 runs (242 atoms): 721 to 1,336 s each on 16 vCPUs (AMD EPYC, Intel Xeon).", "r²SCAN relaxation of the stack in our DFT code, 10 runs (242 atoms): 90 to 285 s each on 16 vCPUs (AMD EPYC, Intel Xeon)."]}